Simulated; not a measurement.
{"material": "amorphous Be₀.₈Al₀.₂O₁.₁ on 4H-SiC", "family": "amorphous insulators on GaN and silicon carbide", "design": {"channel": "4H-SiC", "host": "Be", "guest": "Al", "share": 0.2, "nitrogen": 0}, "what": "band alignment of amorphous Be₀.₈Al₀.₂O₁.₁ on 4H-SiC(0001)", "method": "The line-up is the mean of 10 stacks in r²SCAN, and the insulator's edges are the median of 6 vibrating cells in dielectric-dependent PBE0. All were quenched with the learned potential PET-MAD. The channel's edges are HSE06's, with spin–orbit coupling. The code is our DFT code, but for the channel's lattice and spin–orbit shift and the permittivity, which are VASP's. The interfaces are abrupt, with no interlayer. A stack has a gap if r²SCAN gives it over 0.3 eV at its one k-point. The others are averaged in, and the barriers are unsound if they are the majority. The optical permittivity is from r²SCAN in VASP.", "check_against_measurements": {"summary": "Barriers for holes were compared with 18 photoemission values from three groups, mostly of simple oxides on GaN. A change of insulator within one group's values was 0.63 eV off, against 1.03 eV for predicting no change, but among the metal oxides alone it was hardly better than predicting no change. Barriers for electrons failed the same check (1.6 eV off, no better than no change), and oxynitrides, the interface's own dipole and the other properties are unchecked.", "properties": {"barrier for holes": {"bar": "missed, with an error in a change of 0.63 eV, where 0.5 was allowed and predicting no change gives 1.03", "least_change_taken_as_resolved": "0.65 eV"}}, "failed": {"barrier for electrons": "an error in a change of 1.63 eV, against a bar of 0.50 and 1.60 for predicting no change"}}, "known_limit": "Against 12 measured cases on GaN and SiC, ten of this method's conduction edges were within about 0.8 eV, as often high as low. MgO's was about 3 eV too low, and that of an oxide of Al and Ti 1.5 eV too high. So a change in the barrier for electrons between insulators was no better than predicting none.", "caveats": ["By our own rule, a cell is partly crystallised if its cations' strongest Bragg peak is over half a perfect crystal's. Glassy ones have 0.15 to 0.4 of it, and some lie between.", "The hybrid's gaps of these glasses can miss those of real films by about 2 eV either way. Silica's is 9.9 eV against a measured 8.9 (Afanas'ev and Stesmans, 2000), and MgO's barriers on GaN are 2.3 eV for holes and 0.1 for electrons, against a measured 1.2 and 2.8 (Supardan and colleagues, 2019)."], "percent_of_stacks_with_a_gap": 100.0, "channel_gap_ev": 3.137, "values": {"electron_barrier_ev": 1.802, "hole_barrier_ev": 3.061, "insulator_gap_ev": 8.0, "density_g_cm3": 2.464, "optical_permittivity": 2.612}, "standard_errors_of_sampling": {"electron_barrier_ev": 0.157, "hole_barrier_ev": 0.158, "insulator_gap_ev": 0.06, "density_g_cm3": 0.017, "optical_permittivity": 0.01}, "partly_crystallised_but_counted_with_the_rest": {"stacks": "0 of 10", "cells_of_the_glass": "0 of 6"}, "definitions": "The barrier for holes is the channel's valence edge less the insulator's, and that for electrons is the insulator's conduction edge less the channel's. By our own rule, the glass's valence edge passes over one filled level for every 20 anions, which in oxides usually puts it 0.2 to 0.7 eV under the highest, and with nitrogen can put it further. Its conduction edge passes over up to as many empty levels that are spread over fewer than ten atoms.", "run_times": ["r²SCAN and HSE06 on the channel's crystal in our DFT code (8 atoms): 8 s on 16 vCPUs (Intel Xeon).", "melt, quench and vibrations of the glass with PET-MAD, 6 runs (147 atoms): 2,526 to 6,368 s each on 4 vCPUs (AMD EPYC).", "r²SCAN relaxation of the glass in our DFT code, 6 runs (147 atoms): 114 to 233 s each on 16 vCPUs (AMD EPYC).", "levels of the glass in our DFT code, once with HSE06 and twice with dielectric-dependent PBE0, 6 runs (147 atoms): 139 to 283 s each on 16 vCPUs (AMD EPYC, Intel Xeon).", "melt and quench of the insulator on the channel with PET-MAD, 10 runs (306 atoms): 818 to 2,389 s each on 16 vCPUs (AMD EPYC, Intel Xeon).", "r²SCAN relaxation of the stack in our DFT code, 10 runs (402 atoms): 170 to 422 s each on 16 vCPUs (AMD EPYC, Intel Xeon)."]}